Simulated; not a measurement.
{"formula": "Ca2Ag12Al5", "space_group": "R-3m", "property": "plasma frequency and Fermi velocity", "method": {"name": "r²SCAN", "program": "The DFT code and BoltzTraP2 26.3.1", "known_error": "In our tests on 28 metals, its plasma frequencies missed the measured ones by 13% in the median and were mostly too high, most of all in the magnets Fe and FeSn, at 1.7 and 2.6 times the measured."}, "notes": ["BoltzTraP2 interpolated the bands from 1243 irreducible k-points. The sums over the Fermi surface are at 300 K, without spin–orbit coupling. The plasma frequency is Drude's, unscreened. All electrons are taken to have one mean free path λ, which isn't calculated. Correlations that make electrons heavier are left out."], "values": {"plasma_frequency_eV": 4.06, "rms_fermi_velocity_1e5_m_per_s": 7.08, "resistivity_times_mean_free_path_1e-16_ohm_m2": 22.5, "lowest_plasma_frequency_eV": 3.93, "highest_plasma_frequency_eV": 4.31, "resistivity_times_mean_free_path_along_best_axis_1e-16_ohm_m2": 21.0, "resistivity_times_mean_free_path_along_worst_axis_1e-16_ohm_m2": 23.4}, "structure": {"cell": {"a": 9.374, "c": 14.005}, "sites": [["Ca", "6c", 0, 0, 0.3438], ["Ag", "18f", 0.299, 0, 0], ["Ag", "18h", 0.1593, 0.8407, 0.183], ["Al", "6c", 0, 0, 0.0949], ["Al", "9d", 0.5, 0, 0.5]], "relaxed_in": "r²SCAN", "starting_structure": "a calculated one from the Alexandria database"}, "ground_state": {"method": "r²SCAN", "program": "dft", "energy_above_hull_meV_per_atom": 25, "magnetic_order": "none"}, "notes_on_the_results": {"notes": ["The plasma frequency is 3.93 eV in the ab plane and 4.31 along c, with a root mean square of 4.06. On their own k-mesh, these sums have 0.24 states per eV and atom at the Fermi level.", "The resistivity times λ is 23.4 × 10⁻¹⁶ Ω m² in the ab plane and 21.0 along c, with a harmonic mean of 22.5."]}, "run_times": {"this_property": ["r²SCAN single point with band energies, 10 runs (19 atoms, 175 k-points): from 14 s (bands at 31 k-points) to 3.8 min (bands at 512 k-points) on 16 vCPUs, summing to 12 min.", "BoltzTraP2, band interpolation and Boltzmann transport, 5 runs (19 atoms, 7 bands): from 4 s (31 irreducible k-points) to 19 s (1,243 irreducible k-points) on 4 vCPUs (AMD EPYC), summing to 43 s.", "Together these used 3.1 vCPU-hours."]}}